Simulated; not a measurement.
{"formula": "Zn2SnSiP4", "space_group": "I-4", "property": "point defect", "of": {"defect": "Li on Zn's site", "site": ["Zn", "2c", 0, 0.5, 0.25]}, "method": {"name": "HSE06 supercell at one k-point, with the atoms held where r²SCAN left them after a search in PBEsol, and corrected for its size", "program": "VASP 6.6.1, with our DFT code for the band gap and the permittivities, and pydefect 0.10.1 for the correction", "known_error": "Only two deep acceptors' levels were checked, which were 0.06 and 0.13 eV deeper than measured."}, "notes": ["Only the nearest neighbours are listed, so longer bonds may be left out.", "A shallow level's depth isn't the hybrid's own, since the model takes its mass and permittivity from the study in r²SCAN.", "The remaining notes are on the crystal's structure and ground state.", "The gap in r²SCAN is typically 20 to 30% too narrow, by our tests."], "caution": "Some of these results are doubtful; see the notes after them.", "values": {"host_band_gap_eV": 1.95, "stable_charges": [0, -1], "transition_levels": [{"charges": "0/-1", "above_valence_band_eV": 0.04, "below_conduction_band_eV": 1.91, "kind": "shallow acceptor"}]}, "structure": {"cell": {"a": 5.512, "c": 10.9}, "sites": [["Zn", "2a", 0, 0, 0], ["Zn", "2c", 0, 0.5, 0.25], ["Sn", "2b", 0, 0, 0.5], ["Si", "2d", 0, 0.5, 0.75], ["P", "8g", 0.2284, 0.2482, 0.8667]], "relaxed_in": "r²SCAN", "starting_structure": "a calculated one from the Open Quantum Materials Database"}, "ground_state": {"method": "r²SCAN", "program": "our DFT code", "energy_above_hull_meV_per_atom": 9, "magnetic_order": "none"}, "notes_on_the_results": {"notes": ["Charges from +1 to −1 were calculated, in a supercell of 48 atoms whose images lie 10.3 Å apart. There, at one mean-value k-point, away from Γ, VASP relaxed nine defect structures with PBEsol, and then, with r²SCAN, the best at each charge that the defect held. A relaxation stops, often at its first step in the second functional, once it is predicted to gain under 4 meV more in the first or 8 meV in the second, and that gain is counted. One that runs out of steps may have up to 50 meV left. The size correction (after Kumagai and Oba) uses a static permittivity of 12.1. Of two sites it is on the one that is lowest at a charge of −1, by 0.17 eV in PBEsol. Its other charges were started only there, and on another site its levels may differ.", "VASP then ran HSE06 on two of the defect's structures and on the perfect cell, with the atoms held. Those are the states that were stable in r²SCAN or might become so, and the hybrid hasn't tested any other charge. The valence-band top is the perfect cell's highest level, moved by r²SCAN's step from its k-point to the true top, and the gap of 1.9 eV is HSE06's by our DFT code. These values leave out spin–orbit coupling, which narrows the ground state's gap by 0.02 eV.", "As the Fermi level rises through the gap, the defect's charge goes from 0 to −1. (0/−1) is shallow: no deeper state of its hole was found, and a hydrogen-like model with a calculated band mass of 0.44 free-electron masses binds it by roughly 0.041 eV. No positive state was found to be stable in the gap.", "Counting from the valence-band top, the study from r²SCAN's energies, in the same gap, has (0/−1) shallow, about 0.041 eV from the valence-band top by a hydrogen-like model.", "At a charge of −1, it has 4 P at 2.42 Å, where Zn had 4 P at 2.39 Å.", "In HSE06 some of the charge is in a band at a charge of 0, so that state is left out.", "These further numbers aren't settled. A state at a charge of 0 isn't counted, since some of the charge is in a band. If it is counted, then by HSE06's own states, at 0 and −1, (0/−1) lies 0.16 eV above the valence-band top. The energy of so spread a hole depends on the cell. At its one k-point, the perfect crystal's highest filled level lies 0.16 eV below the valence-band top, and the hole gains up to 0.13 eV by exchange with itself."]}, "run_times": {"this_property": ["Our DFT code, r²SCAN single point (8 atoms, 4×4×4 k-mesh): 6 s on 4 vCPUs (Intel Xeon 6975P-C).", "Our DFT code, HSE06 single point with band energies (8 atoms, 5×5×5 k-mesh, bands at 6 k-points): 51 s on 16 vCPUs (AMD EPYC).", "Our DFT code, r²SCAN single point with band energies (8 atoms, 128 k-points, bands at 4 k-points): 5 s on 4 vCPUs (Intel Xeon 6975P-C).", "Our DFT code, r²SCAN DFPT Γ-point phonons, permittivity and Born charges with their ground state (8 atoms, 5×5×5 k-mesh, further k-points of its own for the field's response): 18 s on 16 vCPUs (AMD EPYC).", "pydefect, finite-size charge corrections, 9 runs: 2 to 3 s each on 4 vCPUs (AMD EPYC), summing to 24 s.", "Its runs, timed or not, include those on the perfect crystal, and the semilocal search for the defect's structures."]}}